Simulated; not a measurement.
{"formula": "MnFe3Co4", "space_group": "Im-3m", "property": "magnetic moments under pressure", "method": {"name": "r²SCAN, from cells of slightly less and more volume with the shape and atoms relaxed, at 0 K", "program": "dft", "known_error": "In our tests of r²SCAN on three strongly magnetic metals, the net moment's fall with pressure was within 12% of the measured one in two of them, but three times too small in YFe₂, and in 29 crystals whose d ln m/d ln V was 1 or more, another meta-GGA found no magnetic order in half, and typically differed by a factor of two in the rest."}, "notes": ["The remaining notes are on the crystal's structure and ground state.", "r²SCAN can give a metal moments that are too large, or that the real one lacks, and can choose the wrong order."], "values": {"log_moment_slope_with_log_volume": 0.31, "hydrostatic_bulk_modulus_GPa": 201}, "structure": {"cell": {"a": 5.688}, "sites": [["Mn", "2a", 0, 0, 0], ["Fe", "6b", 0, 0.5, 0.5], ["Co", "8c", 0.25, 0.25, 0.25]], "relaxed_in": "r²SCAN", "starting_structure": "a calculated one, made by putting other elements into a structure from the Materials Project or the Crystallography Open Database and relaxing it with the learned potential PET-OMat"}, "ground_state": {"method": "r²SCAN", "program": "dft", "energy_above_hull_meV_per_atom": 0, "magnetic_order": "ferromagnetic"}, "notes_on_the_results": {"notes": ["With 2% less and more volume (steps of 0.02 in ln V), and the shape and atoms relaxed, in the same magnetic order, the pressure changes by +4.22 and −3.81 GPa, which is a bulk modulus of 201 GPa.", "The integral of the spin density's size, which is 2.64 μB per atom, changes by −0.61% when squeezed and by +0.63% when stretched, so d ln m/d ln V is 0.31. The net moment changes by −0.043 and +0.046 μB per formula unit."]}, "run_times": {"this_property": ["r²SCAN relaxation in a fixed cell, 3 runs (8 atoms, 10×10×10 k-mesh, spin-polarised, 1 step): 9 to 10 s each on 16 vCPUs (AMD EPYC), summing to 28 s."]}}